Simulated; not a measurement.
{"formula": "C11H21NO7", "space_group": "P2_1", "property": "electric field gradients and quadrupole couplings", "method": {"name": "r²SCAN+rVV10", "program": "dft", "known_error": "In our tests on 74 crystals, 83 quadrupole couplings of various elements lay typically 10% from the measured ones, and within 25% four times in five, though small ones can be far off."}, "notes": ["The gradients are for atoms at rest. Vzz is the tensor's principal value of largest size. A coupling is the size of eQVzz/h, for the isotope's tabulated quadrupole moment Q (Stone, IAEA, INDC(NDS)-0833, 2021). A site's number counts its element's sites in the structure's order.", "Our tests had no ²H, and no ¹⁴N in a molecule. Where water or a CH₃, NH₃ or NH₄ group turns, a measured coupling is an average, and can be far smaller.", "The remaining notes are on the crystal's structure and ground state.", "In a crystal of molecules, the gap in r²SCAN+rVV10 was typically 35 to 45% narrower than by G₀W₀ in our tests."], "caution": "Some of these results are doubtful; see the notes after them.", "structure": {"cell": {"a": 4.951, "b": 7.866, "c": 16.761, "beta": 95.74}, "sites": [["C", "2a", 0.0224, 0, 0.1908], ["C", "2a", 0.0199, 0.1829, 0.1619], ["C", "2a", 0.0638, 0.4549, 0.557], ["C", "2a", 0.0884, 0.3352, 0.6985], ["C", "2a", 0.1074, 0.1972, 0.8349], ["C", "2a", 0.1202, 0.3754, 0.87], ["C", "2a", 0.2003, 0.4809, 0.4822], ["C", "2a", 0.2245, 0.3544, 0.6222], ["C", "2a", 0.2279, 0.1996, 0.7542], ["C", "2a", 0.3577, 0.7916, 0.6453], ["C", "2a", 0.4206, 0.9522, 0.6915], ["H", "2a", 0.1065, 0.6572, 0.1751], ["H", "2a", 0.0154, 0.9867, 0.704], ["H", "2a", 0.0923, 0.4627, 0.9777], ["H", "2a", 0.1261, 0.7996, 0.3157], ["H", "2a", 0.0873, 0.5691, 0.4415], ["H", "2a", 0.1216, 0.262, 0.2094], ["H", "2a", 0.1363, 0.1914, 0.1097], ["H", "2a", 0.2375, 0.9617, 0.2027], ["H", "2a", 0.1941, 0.7177, 0.0291], ["H", "2a", 0.2116, 0.3579, 0.452], ["H", "2a", 0.1757, 0.7295, 0.6623], ["H", "2a", 0.2406, 0.9663, 0.8694], ["H", "2a", 0.2677, 0.23, 0.5968], ["H", "2a", 0.3109, 0.707, 0.9105], ["H", "2a", 0.3345, 0.4126, 0.882], ["H", "2a", 0.3289, 0.8235, 0.5815], ["H", "2a", 0.4093, 0.5238, 0.4965], ["H", "2a", 0.424, 0.4145, 0.6349], ["H", "2a", 0.4708, 0.6169, 0.0443], ["H", "2a", 0.4442, 0.2296, 0.7651], ["H", "2a", 0.4702, 0.2051, 0.3453], ["O", "2a", -0.0055, 0.3781, 0.9423], ["O", "2a", 0.1053, 0.4959, 0.7372], ["O", "2a", 0.1641, 0.008, 0.4361], ["O", "2a", 0.2477, 0.7485, 0.8563], ["O", "2a", 0.2515, 0.0845, 0.8896], ["O", "2a", 0.3055, 0.6289, 0.0068], ["O", "2a", 0.3453, 0.5087, 0.2965], ["N", "2a", 0.2067, 0.0343, 0.7165]], "relaxed_in": "r²SCAN+rVV10", "starting_structure": "a measured one from the Crystallography Open Database"}, "values": {"sites": {"C1": {"Vzz_1e21_V_per_m2": 3.5, "asymmetry": 0.15}, "C2": {"Vzz_1e21_V_per_m2": 3.72, "asymmetry": 0.27}, "C3": {"Vzz_1e21_V_per_m2": 5.6, "asymmetry": 0.16}, "C4": {"Vzz_1e21_V_per_m2": 3.44, "asymmetry": 0.28}, "C5": {"Vzz_1e21_V_per_m2": 3.49, "asymmetry": 0.13}, "C6": {"Vzz_1e21_V_per_m2": 3.46, "asymmetry": 0.06}, "C7": {"Vzz_1e21_V_per_m2": 0.62, "asymmetry": 0.98}, "C8": {"Vzz_1e21_V_per_m2": 0.44, "asymmetry": 0.49}, "C9": {"Vzz_1e21_V_per_m2": 2.58, "asymmetry": 0.27}, "C10": {"Vzz_1e21_V_per_m2": 0.87, "asymmetry": 0.81}, "C11": {"Vzz_1e21_V_per_m2": 3.83, "asymmetry": 0.45}, "H1": {"Vzz_1e21_V_per_m2": 2.51, "asymmetry": 0.06, "isotope": "2H", "quadrupole_coupling_size_MHz": 0.173, "highest_NQR_line_MHz": 0.133}, "H2": {"Vzz_1e21_V_per_m2": 3.03, "asymmetry": 0.19, "isotope": "2H", "quadrupole_coupling_size_MHz": 0.209, "highest_NQR_line_MHz": 0.167}, "H3": {"Vzz_1e21_V_per_m2": 3.12, "asymmetry": 0.16, "isotope": "2H", "quadrupole_coupling_size_MHz": 0.216, "highest_NQR_line_MHz": 0.17}, "H4": {"Vzz_1e21_V_per_m2": 2.52, "asymmetry": 0.06, "isotope": "2H", "quadrupole_coupling_size_MHz": 0.174, "highest_NQR_line_MHz": 0.133}, "H5": {"Vzz_1e21_V_per_m2": 2.88, "asymmetry": 0.02, "isotope": "2H", "quadrupole_coupling_size_MHz": 0.199, "highest_NQR_line_MHz": 0.15}, "H6": {"Vzz_1e21_V_per_m2": 2.66, "asymmetry": 0.08, "isotope": "2H", "quadrupole_coupling_size_MHz": 0.184, "highest_NQR_line_MHz": 0.142}, "H7": {"Vzz_1e21_V_per_m2": 2.64, "asymmetry": 0.08, "isotope": "2H", "quadrupole_coupling_size_MHz": 0.183, "highest_NQR_line_MHz": 0.14}, "H8": {"Vzz_1e21_V_per_m2": 2.51, "asymmetry": 0.05, "isotope": "2H", "quadrupole_coupling_size_MHz": 0.173, "highest_NQR_line_MHz": 0.132}, "H9": {"Vzz_1e21_V_per_m2": 3.13, "asymmetry": 0.13, "isotope": "2H", "quadrupole_coupling_size_MHz": 0.216, "highest_NQR_line_MHz": 0.169}, "H10": {"Vzz_1e21_V_per_m2": 2.73, "asymmetry": 0.02, "isotope": "2H", "quadrupole_coupling_size_MHz": 0.188, "highest_NQR_line_MHz": 0.142}, "H11": {"Vzz_1e21_V_per_m2": 2.75, "asymmetry": 0.06, "isotope": "2H", "quadrupole_coupling_size_MHz": 0.19, "highest_NQR_line_MHz": 0.145}, "H12": {"Vzz_1e21_V_per_m2": 3.04, "asymmetry": 0.18, "isotope": "2H", "quadrupole_coupling_size_MHz": 0.21, "highest_NQR_line_MHz": 0.167}, "H13": {"Vzz_1e21_V_per_m2": 2.71, "asymmetry": 0.05, "isotope": "2H", "quadrupole_coupling_size_MHz": 0.187, "highest_NQR_line_MHz": 0.142}, "H14": {"Vzz_1e21_V_per_m2": 3.14, "asymmetry": 0.16, "isotope": "2H", "quadrupole_coupling_size_MHz": 0.217, "highest_NQR_line_MHz": 0.171}, "H15": {"Vzz_1e21_V_per_m2": 2.56, "asymmetry": 0.06, "isotope": "2H", "quadrupole_coupling_size_MHz": 0.177, "highest_NQR_line_MHz": 0.135}, "H16": {"Vzz_1e21_V_per_m2": 2.78, "asymmetry": 0.02, "isotope": "2H", "quadrupole_coupling_size_MHz": 0.192, "highest_NQR_line_MHz": 0.145}, "H17": {"Vzz_1e21_V_per_m2": 2.69, "asymmetry": 0.03, "isotope": "2H", "quadrupole_coupling_size_MHz": 0.186, "highest_NQR_line_MHz": 0.141}, "H18": {"Vzz_1e21_V_per_m2": 2.65, "asymmetry": 0.05, "isotope": "2H", "quadrupole_coupling_size_MHz": 0.183, "highest_NQR_line_MHz": 0.14}, "H19": {"Vzz_1e21_V_per_m2": 3.21, "asymmetry": 0.12, "isotope": "2H", "quadrupole_coupling_size_MHz": 0.222, "highest_NQR_line_MHz": 0.173}, "H20": {"Vzz_1e21_V_per_m2": 2.64, "asymmetry": 0.02, "isotope": "2H", "quadrupole_coupling_size_MHz": 0.183, "highest_NQR_line_MHz": 0.138}, "H21": {"Vzz_1e21_V_per_m2": 2.79, "asymmetry": 0.04, "isotope": "2H", "quadrupole_coupling_size_MHz": 0.193, "highest_NQR_line_MHz": 0.146}, "O1": {"Vzz_1e21_V_per_m2": -16.3, "asymmetry": 0.92, "isotope": "17O", "quadrupole_coupling_size_MHz": 10.1, "highest_NQR_line_MHz": 2.71}, "O2": {"Vzz_1e21_V_per_m2": -18.3, "asymmetry": 0.95, "isotope": "17O", "quadrupole_coupling_size_MHz": 11.3, "highest_NQR_line_MHz": 3.01}, "O3": {"Vzz_1e21_V_per_m2": -18.1, "asymmetry": 0.3, "isotope": "17O", "quadrupole_coupling_size_MHz": 11.2, "highest_NQR_line_MHz": 3.3}, "O4": {"Vzz_1e21_V_per_m2": 15.3, "asymmetry": 0.98, "isotope": "17O", "quadrupole_coupling_size_MHz": 9.5, "highest_NQR_line_MHz": 2.52}, "O5": {"Vzz_1e21_V_per_m2": -16.3, "asymmetry": 0.93, "isotope": "17O", "quadrupole_coupling_size_MHz": 10.1, "highest_NQR_line_MHz": 2.7}, "O6": {"Vzz_1e21_V_per_m2": -11.5, "asymmetry": 0.88, "isotope": "17O", "quadrupole_coupling_size_MHz": 7.09, "highest_NQR_line_MHz": 1.91}, "O7": {"Vzz_1e21_V_per_m2": -14.0, "asymmetry": 0.41, "isotope": "17O", "quadrupole_coupling_size_MHz": 8.68, "highest_NQR_line_MHz": 2.52}, "N": {"Vzz_1e21_V_per_m2": -7.21, "asymmetry": 0.4, "Vzz_axis": "at 88° to the line to its nearest atom, an H", "isotope": "14N", "quadrupole_coupling_size_MHz": 3.56, "highest_NQR_line_MHz": 3.03}}}, "ground_state": {"method": "r²SCAN+rVV10", "program": "dft", "energy_above_hull_meV_per_atom": 152, "magnetic_order": "none"}, "notes_on_the_results": {"notes": ["By Löwdin's projections, N's p orbital along the axis of Vzz holds 1.61 electrons, and the two across it 1.24 each on average. These counts move charge from anions to cations, so they compare only between sites with like neighbours, and to about 0.03 electron. In our tests such counts followed large changes of a gradient, but not always those of about 10%.", "Where the asymmetry is near 1, Vzz's sign and axis say little.", "The remaining notes are on the crystal's structure and ground state.", "Its volume ends 6% smaller than in the measured structure from which it began. The calculation leaves out thermal and zero-point expansion."]}, "run_times": {"this_property": ["r²SCAN+rVV10 single point with electric field gradients (80 atoms, 64 k-points): 31 s on 16 vCPUs (Intel Xeon).", "r²SCAN+rVV10 single point (80 atoms, 64 k-points): 2.0 min on 16 vCPUs (Intel Xeon).", "Together these used 40 vCPU-minutes."]}}